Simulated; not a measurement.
{"formula": "KSn2VBr8", "space_group": "P-1", "property": "effective masses", "method": {"name": "r²SCAN+U+rVV10 without spin–orbit coupling or phonons, as the bare bands' conductivity masses, averaged over each edge's carriers at 300 K", "program": "The DFT code and BoltzTraP2 26.3.1"}, "notes": ["A carrier's mass is the harmonic mean over directions.", "The distance to the next band is the least at one k-point, among the states within 0.1 eV of the edge.", "Spin–orbit coupling on its heavy atoms can change the masses markedly.", "The moments are held in their order, which a real crystal may have lost at 300 K. Another order, even of nearly the same energy, can halve or double a heavy mass.", "Values are capped at 50 mₑ. A heavier mass is only rough, and the interpolation's noise can make it far too light.", "These masses can depend strongly on the U, and with the same U two codes differed by a quarter in one of our tests. Real carriers in such a crystal may hop as small polarons, which are left out.", "The remaining notes are on the crystal's structure and ground state.", "In our tests on five chlorides and bromides, the gap in r²SCAN with a U was up to 1.5 eV too narrow.", "r²SCAN+U+rVV10 can choose the wrong magnetic order, or give one to a crystal that really has none."], "caution": "Some of these results are doubtful; see the notes after them.", "structure": {"cell": {"a": 6.895, "b": 6.857, "c": 8.537, "alpha": 89.02, "beta": 71.88, "gamma": 97.88}, "sites": [["K", "1a", 0, 0, 0], ["Sn", "2i", 0.3506, 0.4467, 0.2681], ["V", "1b", 0, 0, 0.5], ["Br", "2i", 0.1012, 0.7008, 0.6113], ["Br", "2i", 0.2268, 0.2119, 0.6317], ["Br", "2i", 0.2527, 0.5495, -0.0083], ["Br", "2i", 0.3191, 0.0395, 0.227]], "relaxed_in": "r²SCAN+U+rVV10 (U = 1 eV on V)", "starting_structure": "a calculated one from the Alexandria database"}, "values": {"electron_mass_mₑ": "over 50", "electron_masses_by_direction_mₑ": {"at 4° from b": 26, "at 15° from c": "over 50", "at 15° from the normal to the bc plane": "over 50"}, "electron_density_of_states_mass_mₑ": 16, "effective_density_of_conduction_states_at_300_K_per_cm3": 1.6e+21, "distance_to_the_next_conduction_band_of_its_spin_eV": 1.01, "hole_mass_mₑ": 5.8, "hole_masses_by_direction_mₑ": {"at 13° from the normal to the ab plane": 3.4, "at 13° from [110]": 5.6, "at 8° from [1−10]": 22}, "hole_density_of_states_mass_mₑ": 6.2, "effective_density_of_valence_states_at_300_K_per_cm3": 3.9e+20, "distance_to_the_next_valence_band_of_its_spin_eV": 0.02}, "ground_state": {"method": "r²SCAN+U+rVV10", "program": "dft", "energy_above_hull_meV_per_atom": 54, "magnetic_order": "antiferromagnetic", "kind_of_order_is_decided_in_this_method": false}, "notes_on_the_results": {"notes": ["Electrons: 26.4 mₑ at 4° from b, 160 at 15° from c and 290 at 15° from the normal to the bc plane, with a harmonic mean of 63. Their density-of-states mass, with all bands and valleys, is 15.6 mₑ. At the edge's own wavevector, the next band of its spin lies 1.08 eV higher. Among the states within 0.1 eV of the edge, that vertical distance falls to about 1.01 eV.", "The gap of these bands, 1.29 eV, is well under HSE06's, 2.22, but HSE06 can overstate the gaps of such compounds, so either may be the nearer.", "The magnetic cell is twice as large as the crystal's primitive cell. That folds the bands, so the next band can be the same one, brought from another wavevector.", "The remaining notes are on the crystal's structure and ground state.", "The crystal's relaxation moved far from the starting structure.", "The magnetic order is undecided, since the lowest states are too close to rank with confidence.", "The gap depends on the order: in r²SCAN+U+rVV10 and on the same k-points, another state, with a net moment of 2.0 μB per formula unit, has a gap that is 0.18 eV narrower."], "on_the_method": {"known_error": "We have no test on magnets or on bands as narrow as its electrons' and holes', whose masses depend strongly on the functional and the U, and whose real carriers often hop as small polarons."}}, "run_times": {"this_property": ["r²SCAN+U+rVV10 single point with band energies, 6 runs (24 atoms, 60 k-points, spin-polarised): from 16 s (bands at 2 k-points) to 3.6 min (bands at 320 k-points) on 16 vCPUs, summing to 8.2 min.", "BoltzTraP2, band interpolation and Boltzmann transport (24 atoms, 12 bands, 467 irreducible k-points): 5 s on 4 vCPUs (AMD EPYC).", "Together these used 2.2 vCPU-hours."]}}